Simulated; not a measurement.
{"formula": "TiTaCrRh", "space_group": "P4mm", "property": "plasma frequency and Fermi velocity", "method": {"name": "r²SCAN", "program": "The DFT code and BoltzTraP2 26.3.1", "known_error": "In our tests on 28 metals, its plasma frequencies missed the measured ones by 13% in the median and were mostly too high, most of all in the magnets Fe and FeSn, at 1.7 and 2.6 times the measured."}, "notes": ["BoltzTraP2 interpolated the bands from 752 irreducible k-points. The sums over the Fermi surface are at 300 K, without spin–orbit coupling. The plasma frequency is Drude's, unscreened. All electrons are taken to have one mean free path λ, which isn't calculated. Correlations that make electrons heavier are left out.", "The remaining notes are on the crystal's structure and ground state.", "r²SCAN puts the magnetic metals Cr, Fe and Co too low in energy beside many of their compounds, so one that has been made can seem unstable, most of all where that element is among its competing phases."], "structure": {"cell": {"a": 3.076, "c": 6.199}, "sites": [["Ti", "1a", 0, 0, 0], ["Ta", "1a", 0, 0, 0.4717], ["Cr", "1b", 0.5, 0.5, 0.2365], ["Rh", "1b", 0.5, 0.5, 0.7421]], "relaxed_in": "r²SCAN", "starting_structure": "a calculated one from the Alexandria database"}, "values": {"plasma_frequency_eV": 2.72, "rms_fermi_velocity_1e5_m_per_s": 3.44, "resistivity_times_mean_free_path_1e-16_ohm_m2": 25.5, "lowest_plasma_frequency_eV": 2.22, "highest_plasma_frequency_eV": 2.93, "resistivity_times_mean_free_path_along_best_axis_1e-16_ohm_m2": 21.9, "resistivity_times_mean_free_path_along_worst_axis_1e-16_ohm_m2": 38.1}, "ground_state": {"method": "r²SCAN", "program": "dft", "energy_above_hull_meV_per_atom": 53, "magnetic_order": "none"}, "notes_on_the_results": {"notes": ["The plasma frequency is 2.93 eV in the ab plane and 2.22 along c, with a root mean square of 2.72. On their own k-mesh, these sums have 0.35 states per eV and atom at the Fermi level.", "The resistivity times λ is 21.9 × 10⁻¹⁶ Ω m² in the ab plane and 38.1 along c, with a harmonic mean of 25.5."]}, "run_times": {"this_property": ["r²SCAN single point with band energies, 5 runs (4 atoms, 810 k-points): from 7 s (bands at 126 k-points) to 11 s (bands at 752 k-points) on 4 vCPUs (AMD EPYC), summing to 43 s.", "BoltzTraP2, band interpolation and Boltzmann transport, 3 runs (4 atoms, 5 bands): from 4 s (126 irreducible k-points) to 7 s (752 irreducible k-points) on 4 vCPUs, summing to 17 s.", "Together these used 4.0 vCPU-minutes."]}}